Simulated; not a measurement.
{"formula": "Ba2MnTe3", "space_group": "Pnma", "property": "refractive index and optical absorption", "method": {"name": "r²SCAN+rVV10 by independent particles, moved to HSE06's gap, without excitons, local fields, phonons or spin–orbit coupling", "program": "dft", "known_error": "We have no test on magnets, and in our tests on 54 other crystals with direct gaps over 1.2 eV, it missed the refractive index measured below the gap by 3% on average."}, "notes": ["In a magnet one shift for all transitions is crude, and those within an ion's own shell, which colour many such crystals, are missing. If p, d or f levels of Te form a band edge, spin–orbit coupling mixes them, which can brighten a weak or forbidden transition, though not one that parity forbids, and can shrink the spread between polarisations.", "Spin–orbit coupling, which is left out, narrows the band gap by an estimated 0.13 eV, and may move the onsets by as much.", "The onsets share the error of HSE06's gap. In our tests on eight chalcogenides of divalent manganese, HSE06 missed the measured gap by 0.3 eV on average, and was about 1 eV too narrow in the one oxide.", "The remaining notes are on the crystal's structure and ground state.", "Without a U, the gap in r²SCAN+rVV10 of a compound with moments on an open d shell can be several times too narrow.", "With spin–orbit coupling a gap in r²SCAN+rVV10 is usually too narrow, so it needn't be nearer the real one than the gap without.", "r²SCAN+rVV10 can choose the wrong magnetic order, or give one to a crystal that really has none."], "caution": "Some of these results are doubtful; see the notes after them.", "structure": {"cell": {"a": 9.706, "b": 4.737, "c": 18.956}, "sites": [["Ba", "4c", 0.0805, 0.25, 0.2121], ["Ba", "4c", 0.2481, 0.25, 0.9583], ["Mn", "4c", 0.1309, 0.25, 0.6354], ["Te", "4c", -0.0001, 0.25, 0.3993], ["Te", "4c", 0.186, 0.25, 0.7757], ["Te", "4c", 0.3802, 0.25, 0.5714]], "relaxed_in": "r²SCAN+rVV10", "starting_structure": "a measured one from the Crystallography Open Database"}, "values": {"refractive_index_at_long_wavelengths": 2.51, "electronic_permittivity": 6.31, "refractive_index_at_589_nm": 2.78, "refractive_index_at_589_nm_by_polarisation": {"along a": 2.76, "along b": 2.79, "along c": 2.78}, "birefringence_at_long_wavelengths": 0.019, "birefringence_at_589_nm": 0.03, "abbe_number": null, "onset_of_direct_absorption_at_1_per_μm_eV": 2.46, "onset_above_band_gap_eV": 0.43, "onset_of_direct_absorption_at_10_per_μm_eV": 2.94, "direct_absorption_at_589_nm_per_μm": 0, "efficiency_of_an_ideal_solar_cell_0.5_μm_thick_by_direct_absorption_percent": 11.2}, "ground_state": {"method": "r²SCAN+rVV10", "program": "dft", "energy_above_hull_meV_per_atom": 0, "magnetic_order": "antiferromagnetic"}, "notes_on_the_results": {"notes": ["Every transition is moved up by 0.49 eV, which makes the least direct gap 2.03 eV, as in HSE06. That is also its band gap.", "The transition across r²SCAN+rVV10's least direct gap is forbidden or nearly so: its Kane energy 2|p|²/m is under 0.01 eV. The first transition at that point whose mean Kane energy is 1 eV or more lies 0.91 eV higher.", "Direct absorption that is under 1 per μm, but can still matter in a thick piece, begins at the least direct gap of 2.03 eV.", "Some polarisation reaches 1 per μm at 2.42 eV, and at 2.52 eV all of them do, a spread of 0.10 eV. By axis, it is first reached at 2.42 eV along a, 2.52 eV along b and 2.50 eV along c.", "Up to 9 eV, the mean ε₂, smoothed, has a peak of 9.9 at 5.6 eV.", "The mean index rises by 0.3262 from 656 to 486 nm, for an Abbe number of 5.5, which doesn't count, since the crystal absorbs at or near those wavelengths.", "Sunlight (AM1.5G) offers 13.8 mA/cm² above the band gap of 2.03 eV, of which a film 500 nm thick on a mirror, with no reflection at its front, absorbs 7.1. With only the radiative loss of a perfect absorber with that gap, a film's efficiency would be 11.2%.", "The order of its spins splits polarisations that the given structure makes alike, so the spread of the onsets is unsure, and the birefringence may owe something to that order.", "The remaining notes are on the crystal's structure and ground state.", "The ground state's band edges weren't searched for again with spin–orbit coupling, so its gap with that may be too wide."]}, "run_times": {"this_property": ["HSE06 single point (48 atoms, 4 k-points, spin-polarised): 98 s on 32 vCPUs (AMD EPYC).", "PBEsol+U single point (48 atoms, 4 k-points, spin-polarised): 64 s on 4 vCPUs (AMD EPYC).", "HSE06 single point (48 atoms, 4 k-points, spin-polarised): 21 min on 32 vCPUs (AMD EPYC).", "r²SCAN+rVV10 single point with independent-particle optics (48 atoms, 24 k-points, 413 empty bands, spin-polarised): 4.1 h on 32 vCPUs (Intel Xeon).", "r²SCAN+rVV10 single point with independent-particle optics (48 atoms, 24 k-points, 1 k-point for the optics, 217 empty bands, spin-polarised): 6.2 min on 16 vCPUs (AMD EPYC).", "Together these used 144 vCPU-hours."]}}